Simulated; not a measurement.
{"formula": "K3ZnBr5", "space_group": "I4/mcm", "property": "Bader charges", "method": {"name": "r²SCAN+rVV10, with Bader's analysis of the density", "program": "our DFT code", "known_error": "In our tests on over 100 crystals, our DFT code's and VASP's mean charges of an element differed by 0.01 e in the median, and by about 0.3 e at most, in perchlorates, where our DFT code's match a calculation with all the electrons."}, "notes": ["Sites are numbered by element in the order of the structure's list, and are given only where an element's atoms differ by 0.05 e or more.", "A Bader charge is not an oxidation state: in a salt it's usually smaller, and in an alloy it also counts how the atoms share the space.", "Our own script averages the atoms' charges, and gives any maximum of the density on a bond between two like atoms of a non-metal or metalloid to those atoms.", "The remaining notes are on the crystal's structure and ground state.", "The gap of a halide in r²SCAN+rVV10 is typically 25 to 35% too narrow, by our tests."], "structure": {"cell": {"a": 8.735, "c": 14.628}, "sites": [["K", "4a", 0, 0, 0.25], ["K", "8h", 0.1555, 0.6555, 0], ["Zn", "4b", 0, 0.5, 0.25], ["Br", "4c", 0, 0, 0], ["Br", "16l", 0.1523, 0.6523, 0.351]], "relaxed_in": "r²SCAN+rVV10", "starting_structure": "a calculated one from the Alexandria database"}, "values": {"mean_charges_e": {"K": 0.86, "Zn": 1.01, "Br": -0.72}, "charges_of_unlike_sites_e": {"Br1": -0.84, "Br2": -0.69}, "mean_basin_volumes_Å3": {"K": 21.8, "Zn": 13.3, "Br": 40.1}}, "ground_state": {"method": "r²SCAN+rVV10", "program": "our DFT code", "energy_above_hull_meV_per_atom": 7, "magnetic_order": "none"}, "run_times": {"this_property": ["Our DFT code, r²SCAN+rVV10 single point with Bader charges (18 atoms, 75 k-points): 43 s on 4 vCPUs (Intel Xeon)."]}}